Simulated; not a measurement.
{"formula": "Sn2S3", "space_group": "Pnma", "property": "the formation energy and the cohesive energy", "method": {"name": "the RPA on formation and cohesion, starting from the crystal as relaxed in r²SCAN+rVV10", "program": "VASP 6.6.1", "as_run": ["VASP calculated the energy by the RPA, with exact exchange, on r²SCAN's orbitals, for the structure that r²SCAN+rVV10 relaxed, and moved no atom."], "by_quantity": ["formation energy: RPA; from white Sn", "cohesive energy: RPA"], "in_general": "Exact exchange plus correlation in the random-phase approximation (RPA), on r²SCAN's orbitals, for the relaxed crystal, its elements and most free atoms, without vibrations. It takes metals and magnets. In our tests it missed 41 measured formation enthalpies by 0.05 eV per atom on average, and r²SCAN by 0.07. Twelve light insulators' cohesive energies were 0.1 to 0.4 eV per atom below the measurements in Goldzak et al. (2022). VASP gives the exchange and correlation energies. In a second check, our DFT code repeats them for the crystal and most elements, but no free atom. Our own scripts combine and extrapolate runs with several cutoffs, k-meshes, boxes and frozen cores.", "caveats": ["The error is judged from the changes with the k-mesh and from tests against a second program. The cohesive energy's error also has an allowance for the free atoms, which is largest, and partly a guess, for an open d shell. Both errors leave out the RPA's own error.", "The RPA's orbitals, r²SCAN's and not PBEsol's, were chosen here partly because they matched measured energies and volumes slightly better, in tests that may have included this crystal."]}, "notes": ["VASP calculated the energy by the RPA, with exact exchange, on r²SCAN's orbitals, for the structure that r²SCAN+rVV10 relaxed, and moved no atom.", "The exact exchange has a correction for the frozen outer core of Sn, from separate runs with and without those shells in the valence.", "The error is judged from the changes with the k-mesh and from tests against a second program. The cohesive energy's error also has an allowance for the free atoms, which is largest, and partly a guess, for an open d shell. Both errors leave out the RPA's own error. Between two forms of one formula the elements cancel, which usually leaves an error of 0.01 to 0.025 eV per atom. The calculations went as far as 10 k-points for Sn₂S₃, with reduced cutoffs on the finest mesh."], "values": {"formation_energy_by_the_RPA_in_eV_per_atom": "-0.55 (from white Sn)", "cohesive_energy_by_the_RPA_in_eV_per_atom": 3.5}, "structure": {"cell": {"a": 8.974, "b": 3.758, "c": 14.084}, "sites": [["Sn", "4c", 0.0213, 0.25, 0.1682], ["Sn", "4c", 0.163, 0.25, 0.5517], ["S", "4c", 0.0199, 0.25, 0.3935], ["S", "4c", 0.1633, 0.25, 0.996], ["S", "4c", 0.2844, 0.25, 0.7122]], "relaxed_in": "r²SCAN+rVV10", "starting_structure": "a measured one from the Crystallography Open Database"}, "notes_on_the_results": {"notes": ["Formation energy by the RPA: −0.55 ± 0.03 eV per atom, from white Sn (space group I4_1/amd) and orthorhombic S₈ (space group Fddd), whose energies were found beforehand. That form of S is over our size limit for this set-up of the RPA, so its energy is taken as that of rhombohedral S₆ (space group R-3), less the 40 meV per atom by which r²SCAN+rVV10 puts that above it. Solid Sn and S are as r²SCAN+rVV10 relaxed them.", "r²SCAN+rVV10 itself gives a formation energy of −0.523 eV per atom, from grey Sn (space group Fd-3m).", "Cohesive energy by the RPA: 3.50 ± 0.06 eV per atom, from free atoms, without zero-point motion. For comparison, it gives 3.28 for white Sn and 2.73 for orthorhombic S₈, in eV per atom.", "r²SCAN+rVV10 itself gives a cohesive energy of 3.76 eV per atom. All of these leave out spin–orbit coupling, which lowers a free atom of Sn, whose shell is open. That alone would make a measured cohesive energy lower, by up to about 0.14 eV per atom."], "on_the_method": {"uncertainty_of_the_calculation": {"formation energy": "0.03 eV per atom", "cohesive energy": "0.06 eV per atom"}}}, "run_times": {"this_calculation": ["Choice of k-meshes: 2 s on 4 vCPUs (Intel Xeon).", "VASP, r²SCAN ground state, 4 runs (20 atoms): from 60 s (6 k-points) to 14 min (432 k-points) on 16 vCPUs, summing to 18 min.", "VASP, RPA@r²SCAN total energy with its ground state (20 atoms, 3 k-points, 400 eV cutoff, all bands, 267 eV response cutoff): 3.8 h on 32 vCPUs (AMD EPYC).", "VASP, EXX@r²SCAN energy with its ground state, 2 runs (20 atoms, 8 k-points): 5.6 to 8.0 min each on 16 vCPUs (Intel Xeon).", "VASP, RPA@r²SCAN total energy at reduced cutoffs with its ground state, 3 runs (20 atoms, 320 eV cutoff, bands to 220 eV, 150 eV response cutoff): from 15 min (3 k-points) to 90 min (10 k-points) on 32 vCPUs, summing to 2.4 h.", "Together these used 206 vCPU-hours."]}}